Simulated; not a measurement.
{"formula": "Li2CaGeO4", "space_group": "I-42m", "property": "Pockels effect", "method": {"name": "r²SCAN perturbation theory for χ⁽²⁾, the Raman tensors, the Born charges and the vibrations at Γ, in a clamped cell at 0 K and at low optical frequency", "program": "The DFT code, with our own scripts for combining those by Veithen, Gonze and Ghosez's formula", "known_error": "In our tests on ten bulk crystals with gaps over 1.5 eV in r²SCAN, a main entry was typically 16% from the measured one and 0.6 to 1.3 times it, but three or four times off against films of AlN and GaN, and other entries were rougher."}, "notes": ["r is in Voigt's notation, with x, y and z along a, b and c. Symmetry gives the entries that aren't listed, and all change sign in the inverted crystal.", "Each largest value is over all polarisations of the light and directions of the field. The field's sense, which isn't given, is the one that makes r positive, and its parts' signs follow that.", "A field E changes the refractive index n by −n³rE/2.", "A direction in square brackets is a lattice vector's.", "The remaining notes are on the crystal's structure and ground state.", "The gap in r²SCAN is typically 20 to 30% too narrow, by our tests."], "structure": {"cell": {"a": 5.124, "c": 6.583}, "sites": [["Li", "4d", 0, 0.5, 0.25], ["Ca", "2a", 0, 0, 0], ["Ge", "2b", 0, 0, 0.5], ["O", "8i", 0.2019, 0.2019, 0.3508]], "relaxed_in": "r²SCAN", "starting_structure": "a measured one from the Crystallography Open Database"}, "values": {"largest_r_pm_per_V": 1.25, "largest_n3r_pm_per_V": 6.86, "largest_n3r_over_the_permittivity_along_the_field_pm_per_V": 0.57, "of_the_largest_r": {"light_polarised": "along [110]", "field": "along c", "electrons_part_pm_per_V": 0.32, "ions_part_pm_per_V": 0.93, "clamped_permittivity_along_the_field": 12.1, "vibrations_that_give_most": [{"frequency_cm-1": 185, "part_pm_per_V": 1.22, "kinetic_energy": "76% on Ca and 15% on O"}, {"frequency_cm-1": 710, "part_pm_per_V": -0.58, "kinetic_energy": "87% on O and 13% on Ge"}, {"frequency_cm-1": 373, "part_pm_per_V": 0.42, "kinetic_energy": "62% on O, 26% on Ge and 11% on Li"}]}, "r_pm_per_V": {"r63": 1.25, "r41": 0.51}, "electrons_parts_pm_per_V": {"r63": 0.32, "r41": 0.31}, "ions_parts_pm_per_V": {"r63": 0.93, "r41": 0.2}, "refractive_indices_for_light_polarised": {"across c": 1.764, "along c": 1.775}}, "ground_state": {"method": "r²SCAN", "program": "dft", "energy_above_hull_meV_per_atom": 0, "magnetic_order": "none"}, "notes_on_the_results": {"notes": ["The electrons' response keeps r²SCAN's own gap, which is about 5.1 eV on its k-mesh, though a mesh can miss the band edges. The cell is clamped, as above its acoustic resonances, so the part that a piezoelectric strain adds is left out.", "The product n³r is largest for about the same light and field as r.", "The ratio of n³r to the clamped permittivity along the field is largest for about the same light and field as r."]}, "run_times": {"this_property": ["r²SCAN DFPT Raman tensors and χ⁽²⁾ with their ground state (8 atoms, 4×4×4 k-mesh, further k-points of its own for the field's response): 14 s on 16 vCPUs (AMD EPYC).", "r²SCAN DFPT Γ-point phonons, permittivity and Born charges with their ground state (8 atoms, 5×5×5 k-mesh, further k-points of its own for the field's response): 22 s on 4 vCPUs (AMD EPYC).", "Together these used 5.2 vCPU-minutes."]}}